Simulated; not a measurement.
{"formula": "CaPdAgZn", "space_group": "R3m", "property": "electric field gradients and quadrupole couplings", "method": {"name": "r²SCAN", "program": "our DFT code", "known_error": "In our tests on 74 crystals, 83 quadrupole couplings of various elements lay typically 10% from the measured ones, and within 25% four times in five, though small ones can be far off."}, "notes": ["The gradients are for atoms at rest. Vzz is the tensor's principal value of largest size. A coupling is the size of eQVzz/h, for the isotope's tabulated quadrupole moment Q (Stone, IAEA, INDC(NDS)-0833, 2021).", "The gradient at Pd is what is left of large parts that cancel. In our repeats of gradients over 0.3 × 10²¹ V/m² that passed our other checks, our DFT code's and VASP's sizes differed by over a quarter at 3 of 36 sites of Pd and 12 of 55 of Pt."], "caution": "Some of these results are doubtful; see the notes after them.", "values": {"sites": {"Ca": {"Vzz_1e21_V_per_m2": -2.43, "asymmetry": 0.0, "isotope": "43Ca", "quadrupole_coupling_size_MHz": 2.4, "highest_NQR_line_MHz": 0.514}, "Pd": {"Vzz_1e21_V_per_m2": 7.03, "asymmetry": 0.0, "isotope": "105Pd", "quadrupole_coupling_size_MHz": 112, "highest_NQR_line_MHz": 33.7}, "Ag": {"Vzz_1e21_V_per_m2": 9.78, "asymmetry": 0.0}, "Zn": {"Vzz_1e21_V_per_m2": 7.05, "asymmetry": 0.0, "Vzz_axis": "along c", "isotope": "67Zn", "quadrupole_coupling_size_MHz": 20.8, "highest_NQR_line_MHz": 6.24}}}, "structure": {"cell": {"a": 4.442, "c": 14.511}, "sites": [["Ca", "3a", 0, 0, 0], ["Pd", "3a", 0, 0, 0.2044], ["Ag", "3a", 0, 0, 0.7933], ["Zn", "3a", 0, 0, 0.5177]], "relaxed_in": "r²SCAN", "starting_structure": "a calculated one from the Alexandria database"}, "ground_state": {"method": "r²SCAN", "program": "our DFT code", "energy_above_hull_meV_per_atom": 85, "magnetic_order": "none"}, "notes_on_the_results": {"notes": ["At Ca, Pd and Ag, a coarser mesh of k-points may change the gradient by up to a quarter, or by 0.04 × 10²¹ V/m² where it is small."]}, "run_times": {"this_property": ["Our DFT code, r²SCAN single point with electric field gradients, 2 runs (4 atoms): 12 s (5,400 k-points) and 19 s (12,500 k-points) on 16 vCPUs (AMD EPYC)."]}}